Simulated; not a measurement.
{"formula": "Pt6CuGa", "space_group": "P4/mmm", "property": "plasma frequency and Fermi velocity", "method": {"name": "r²SCAN", "program": "The DFT code and BoltzTraP2 26.3.1", "known_error": "In our tests on 28 metals, its plasma frequencies missed the measured ones by 13% in the median and were mostly too high, most of all in the magnets Fe and FeSn, at 1.7 and 2.6 times the measured."}, "notes": ["BoltzTraP2 interpolated the bands from 405 irreducible k-points. The sums over the Fermi surface are at 300 K, without spin–orbit coupling. The plasma frequency is Drude's, unscreened. All electrons are taken to have one mean free path λ, which isn't calculated. Correlations that make electrons heavier are left out."], "values": {"plasma_frequency_eV": 5.71, "rms_fermi_velocity_1e5_m_per_s": 4.19, "resistivity_times_mean_free_path_1e-16_ohm_m2": 7.09, "lowest_plasma_frequency_eV": 5.68, "highest_plasma_frequency_eV": 5.76, "resistivity_times_mean_free_path_along_best_axis_1e-16_ohm_m2": 6.97, "resistivity_times_mean_free_path_along_worst_axis_1e-16_ohm_m2": 7.15}, "structure": {"cell": {"a": 3.893, "c": 7.752}, "sites": [["Pt", "1a", 0, 0, 0], ["Pt", "1b", 0, 0, 0.5], ["Pt", "4i", 0, 0.5, 0.2489], ["Cu", "1c", 0.5, 0.5, 0], ["Ga", "1d", 0.5, 0.5, 0.5]], "relaxed_in": "r²SCAN", "starting_structure": "a calculated one from the Alexandria database"}, "ground_state": {"method": "r²SCAN", "program": "dft", "energy_above_hull_meV_per_atom": 40, "magnetic_order": "none"}, "notes_on_the_results": {"notes": ["The plasma frequency is 5.68 eV in the ab plane and 5.76 along c, with a root mean square of 5.71. On their own k-mesh, these sums have 1.04 states per eV and atom at the Fermi level.", "The resistivity times λ is 7.15 × 10⁻¹⁶ Ω m² in the ab plane and 6.97 along c, with a harmonic mean of 7.09."]}, "run_times": {"this_property": ["r²SCAN single point with band energies, 2 runs (8 atoms, 384 k-points): 17 s (bands at 72 k-points) and 21 s (bands at 175 k-points) on 4 vCPUs (Intel Xeon).", "r²SCAN single point with band energies, 3 runs (8 atoms, 384 k-points): from 9 s (bands at 405 k-points) to 15 s (bands at 320 k-points) on 16 vCPUs (AMD EPYC), summing to 36 s.", "BoltzTraP2, band interpolation and Boltzmann transport, 3 runs (8 atoms, 8 bands): from 4 s (72 irreducible k-points) to 7 s (405 irreducible k-points) on 4 vCPUs (AMD EPYC), summing to 17 s.", "Together these used 13 vCPU-minutes."]}}